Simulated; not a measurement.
{"formula": "YIrO5", "space_group": "C2/c", "property": "lattice thermal conductivity", "of": {"temperature_K": 300}, "method": {"name": "harmonic phonons by finite displacements in r²SCAN", "program": "Our DFT code for the forces and phonopy 4.13 for the interpolation, with our own scripts for the force constants and sums", "known_error": "In our tests of r²SCAN, 11 of 136 crystals with a measured structure had an imaginary mode, and in 7 crystals whose lowest mode was at 20i to 73i cm⁻¹, VASP's lay within 9 cm⁻¹ of it."}, "notes": ["The electrons are smeared by 0.15 eV, which weakens any anomaly that comes from the Fermi surface.", "In a metal an imaginary mode can depend on the functional: in our test on a compound without moments, one of about 70i cm⁻¹ in r²SCAN was a real 75 in PBEsol.", "The k-points can move a metal's low modes far: in our tests a denser mesh raised one by half in one metal, and made a large imaginary one real in another.", "Wavevectors q are in the reciprocal axes of the conventional cell.", "The values leave out spin–orbit coupling."], "caution": "Some of these results are doubtful; see the notes after them.", "values": {"conductivity_W_per_m_K": null}, "structure": {"cell": {"a": 8.935, "b": 6.467, "c": 7.369, "beta": 114.21}, "sites": [["Y", "4e", 0, 0.4595, 0.25], ["Ir", "4a", 0, 0, 0], ["O", "4e", 0, 0.1008, 0.25], ["O", "8f", 0.0141, 0.2964, 0.9686], ["O", "8f", 0.2168, 0.0178, 0.6125]], "relaxed_in": "r²SCAN", "starting_structure": "a calculated one from the Alexandria database"}, "ground_state": {"method": "r²SCAN", "program": "our DFT code", "energy_above_hull_meV_per_atom": 135, "magnetic_order": "none"}, "notes_on_the_results": {"notes": ["No conductivity was calculated, since the Boltzmann equation needs every phonon to be real.", "The imaginary modes weren't calculated again with more k-points, although too few can make one where the bands are steep.", "There are imaginary modes at 3 of the 6 wavevectors that were calculated. The lowest calculated mode is 59i cm⁻¹ at the zone-boundary point q = (1, 0, 0). It has 61% of its kinetic energy on Ir, 21% on Y and 18% on O, and moves the atoms mostly along c. So the crystal, as calculated, would distort at 0 K, unless zero-point motion prevents it. Heat can make such a structure stable, which harmonic phonons can't show.", "The remaining notes are on the crystal's structure and ground state.", "Spin–orbit coupling takes the ground state's density of states at the Fermi level from 0.43 to 0.32 per eV per atom."]}, "run_times": {"this_property": ["Our DFT code, r²SCAN single point, 108 runs: from 14 s (14 atoms, 256 k-points) to 54 s (28 atoms, 128 k-points) on 16 vCPUs (AMD EPYC), summing to 55 min.", "phonopy, phonon spectrum and thermal properties from given force constants (14 atoms): 2 s on 4 vCPUs (Intel Xeon).", "phonopy, phonon density of states from given force constants (14 atoms): 2 s on 4 vCPUs (Intel Xeon).", "Together these used 15 vCPU-hours."]}}